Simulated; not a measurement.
{"formula": "LaZn2Sb2", "space_group": "P-3m1", "property": "relaxed structure and formation energy", "method": {"name": "r²SCAN+rVV10", "program": "dft"}, "notes": ["A learned potential took the relaxation's first steps, and DFT finished it. No distortion of lower symmetry was looked for, except any that an order of spins or orbitals brings, so the crystal may be unstable against one.", "The values with spin–orbit coupling rest on a further run, with no atom moved. All the others leave it out.", "The hull is built from a list of measured and predicted phases of these elements, in the same method. Most of those were relaxed by a learned potential and then loosely by DFT, which in a few left the potential's cell as it was.", "The states at the Fermi level are averaged over about 0.1 eV.", "The formation energy is relative to double hcp La, hcp Zn and rhombohedral Sb.", "Our list of phases has no other structure of this formula, so none was compared."], "structure": {"cell": {"a": 4.62, "c": 7.043}, "sites": [["La", "1a", 0, 0, 0], ["Zn", "2d", "1/3", "2/3", 0.3378], ["Sb", "2d", "1/3", "2/3", 0.7241]], "relaxed_in": "r²SCAN+rVV10", "before_relaxation": {"source": "a calculated one from the Alexandria database", "space_group": "P-3m1", "cell": {"a": 4.684, "c": 7.056}, "sites": [["La", "1a", 0, 0, 0], ["Zn", "2d", "1/3", "2/3", 0.3333], ["Sb", "2d", "1/3", "2/3", 0.7271]]}}, "values": {"formation_energy_eV_per_atom": -0.578, "energy_above_hull_meV_per_atom": 93, "cohesive_energy_eV_per_atom": 3.22, "band_gap_eV": 0.0, "states_at_fermi_level_per_eV_per_atom": 0.33, "unenhanced_sommerfeld_coefficient_mJ_per_K2_per_mol_of_atoms": 0.78, "density_g_per_cm3": 6.55, "volume_Å3_per_atom": 26.04, "magnetic_order": "none", "formation_energy_with_spin_orbit_eV_per_atom": -0.578, "band_gap_with_spin_orbit_eV": 0.0, "states_at_fermi_level_with_spin_orbit_per_eV_per_atom": 0.34, "dimensions_of_bonding": 3, "is_polar": false, "nearest_neighbours_Å": {"Zn–Sb": 2.7, "La–Sb": 3.3}, "neighbours": {"La": "6 Sb at 3.30 Å and 6 Zn at 3.57 Å", "Zn": "4 Sb (3 at 2.70 and 1 at 2.72 Å), 3 Zn at 3.51 Å and 3 La at 3.57 Å", "Sb": "4 Zn (3 at 2.70 and 1 at 2.72 Å) and 3 La at 3.30 Å"}, "lowest_mixture_of_other_formulas": [{"formula": "La2ZnSb4", "space_group": "P-4m2", "share_of_atoms": 0.628, "formation_energy_eV_per_atom": -0.947, "structure_is_from": "the Materials Project"}, {"formula": "LaZn13", "space_group": "Fm-3c", "share_of_atoms": 0.29, "formation_energy_eV_per_atom": -0.25, "structure_is_from": "the Materials Project"}, {"formula": "ZnSb", "space_group": "Pbca", "share_of_atoms": 0.083, "formation_energy_eV_per_atom": -0.055, "structure_is_from": "the Materials Project"}], "energy_above_that_mixture_meV_per_atom": 93}, "notes_on_the_results": {"notes": ["No lower state came from starting with parallel or opposed spins."], "on_the_method": {"known_error": "On compounds with a large volume per atom in our tests, it missed measured formation enthalpies by 0.06 eV per atom and volumes by 1.7% on average. Its competing phases and elements may have used any of our builds. Put on one zero, their energies agreed within 0.13 meV per atom in nine of ten, but about one magnetic run in fifty ended in another state."}}, "run_times": {"relaxation_and_ground_state": ["The learned potential PET-MAD, first guess at the structure, which DFT may not use (5 atoms): 11 s on 4 vCPUs (Intel Xeon).", "r²SCAN+rVV10 single point, 7 runs: from 8 s (5 atoms, 100 k-points, spin-polarised) to 20 s (5 atoms, 288 k-points, spin-polarised, light settings) on 4 vCPUs (Intel Xeon), summing to 95 s.", "r²SCAN+rVV10 single point, 2 runs (10 atoms, 144 k-points, spin-polarised, light settings): 6 to 8 s each on 16 vCPUs (Intel Xeon).", "r²SCAN+rVV10 relaxation, 2 runs (5 atoms, 4 steps): 6 s (384 k-points) and 9 s (847 k-points) on 16 vCPUs.", "r²SCAN+rVV10 single point with band energies (5 atoms, 450 k-points, bands at 198 k-points): 6 s on 16 vCPUs (AMD EPYC).", "r²SCAN+rVV10 single point with density of states (5 atoms, 196 k-points, 1,568-point k-mesh for the density of states): 15 s on 4 vCPUs (Intel Xeon).", "r²SCAN+rVV10+SOC single point with density of states (5 atoms, 196 k-points, 1,568-point k-mesh for the density of states): 7 s on 16 vCPUs (AMD EPYC).", "Together these used 19 vCPU-minutes."]}}